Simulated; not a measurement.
{"formula": "Co2B", "space_group": "I4/mcm", "property": "barrier to an atom's migration", "of": {"atom": "Co", "mechanism": "vacancy", "path": "the easiest that leads in all three directions"}, "method": {"name": "r²SCAN in a supercell, on paths from nudged elastic bands in the learned potential PET-OMat", "program": "The DFT code, with UPET 0.3.1 and ASE 3.30 for the paths"}, "notes": ["The barrier is the least energy, above the lowest form of one isolated vacancy, at which the hops that were found join into one network in three directions. The energy to make the vacancy, its binding to other defects, and zero-point motion are left out.", "The supercell has 48 atoms and repeats every 8.2 Å, with the crystal's lattice held. The vacancy is neutral, since the crystal is a metal.", "The potential's own values and the size corrections come from structures that the learned potential PET-OMat relaxed and DFT didn't. The potential was trained on PBE.", "Each energy has its own size correction, for the strain between the defect and its periodic copies, which the potential finds in a cell of 288 atoms.", "For such a defect a potential can be much farther from DFT than for a simple ion in a salt. PET-OMat takes no spins as input, and learned mostly from parallel ones.", "Fixed settings of the search for hops, unless a run says otherwise: BFGS relaxes the defect's forms to 0.015 eV/Å or for 150 steps, whichever comes first. A band starts with 5 to 9 images between its ends, and has springs of 1 eV/Å² and the improved tangent. FIRE moves it to 0.3 eV/Å or for 25 steps, and then, with its top image climbing and looser limits for the others, to 0.04 eV/Å or for 80 steps. A band that passes a resting place is split there. A top image that hasn't settled is then moved on its own, by BFGS. A hop is given up if its ends relax to other places, if over 0.12 eV/Å is left on its top image, or if an atom jumps over 2.2 Å between images. In a larger cell BFGS relaxes each form and saddle to 0.01 eV/Å or for 110 steps, with a saddle kept from moving along its band. Any band still running 120 minutes into the search is stopped, and so is any relaxation at 180 minutes.", "Fixed settings of DFT's correction of a hop: it takes up to 10 quasi-Newton steps, which start from the potential's force constants and move no atom over 0.2 Å. They end once the next is predicted to change the energy by under 0.02 eV, or 0.06 after the last that is allowed, and that change is added. A saddle whose first forces reach 0.15 eV/Å (rms) is also tested by a step off it, if any step is left.", "The remaining notes are on the crystal's structure and ground state.", "r²SCAN puts the magnetic metals Cr, Fe and Co too low in energy beside many of their compounds, so one that has been made can seem unstable, most of all where that element is among its competing phases.", "r²SCAN can give a metal moments that are too large, or that the real one lacks, and can choose the wrong order."], "caution": "Some of these results are doubtful; see the notes after them.", "structure": {"cell": {"a": 4.92, "c": 4.26}, "sites": [["Co", "8h", 0.1688, 0.6688, 0], ["B", "4a", 0, 0, 0.25]], "relaxed_in": "r²SCAN", "starting_structure": "a measured one from the Crystallography Open Database"}, "values": {"barrier_in_all_three_directions_eV": 1.84, "hops_calculated_in_DFT": [{"between": "two Co sites", "length_Å": 2.41, "saddle_above_the_lowest_form_eV": 1.55}, {"between": "two Co sites", "length_Å": 2.59, "direction": "in the ab plane", "saddle_above_the_lowest_form_eV": 1.84}], "neighbours_of_the_moving_atom": {"at_the_limiting_saddle": "2 B at 1.92 Å and 4 Co at 2.29 to 2.66 Å", "nearest_other_atom_there": "B at 2.48 Å", "nearest_B_there_had_they_not_moved": "1.58 Å", "nearest_B_when_it_is_on_its_lattice_site": "4 at 2.12 Å"}, "size_correction_in_the_barrier_eV": 0.05, "by_the_learned_potential_alone": {"barrier_in_all_three_directions_eV": 1.79, "energies_along_the_limiting_hop_without_size_correction_eV": [0.0, 0.4, 1.25, 1.74, 1.24, 0.39, 0.0], "limiting_hop_bows_by_Å": 0.1}}, "ground_state": {"method": "r²SCAN", "program": "dft", "energy_above_hull_meV_per_atom": 9, "magnetic_order": "ferromagnetic"}, "notes_on_the_results": {"notes": ["The supercell's net moment is 40.9 μB with the vacancy at rest, and 41.0 at the saddle, where the moving Co has 1.6. Each was started from one pattern of spins, and other states of the spins or orbitals, which weren't searched, could shift the barrier.", "On the potential's vacancy and saddle, r²SCAN found forces of 0.14 eV/Å (rms). Relaxing them in r²SCAN moved atoms by up to 0.06 Å. That took 1 step for the vacancy and 1 step for the saddle.", "The easiest path, which crosses the crystal in the (1 −1 0) plane, takes 1.55 eV, by a calculation that rests partly on structures which only the potential relaxed.", "In the supercell the potential has 1.70 eV for the saddle that limits its own easiest path, and on the same structures, with no atom moved, a second potential, MACE-MPA-0, has 1.55 eV.", "The search follows a limited number of forms and hops, and can miss a lower path. Of 5 candidate hops, 3 were followed to a saddle."]}, "run_times": {"this_property": ["The learned potential PET-OMat, relaxations and nudged elastic bands for a vacancy's hops (47 atoms, at least 3 paths, minima and saddles relaxed again with 287 atoms): 1.8 min on 16 vCPUs (AMD EPYC).", "The learned potential PET-OMat, finite-difference Hessian to precondition DFT's steps, 3 runs (47 atoms): 20 to 31 s each on 4 vCPUs, summing to 72 s.", "r²SCAN single point, 5 runs (47 atoms, 5×5×5 k-mesh, spin-polarised): 3.0 to 55 min each on 16 vCPUs, summing to 75 min.", "r²SCAN single point, 2 runs (47 atoms, 5×5×5 k-mesh, spin-polarised): 22 to 26 min each on 32 vCPUs (Intel Xeon).", "Together these used 46 vCPU-hours."]}}